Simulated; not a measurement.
{"formula": "Mn8Ru", "space_group": "I4/mmm", "property": "relaxed structure and formation energy", "method": {"name": "r²SCAN", "program": "dft", "known_error": "On magnetic metals in our tests, it missed measured formation enthalpies by 0.08 eV per atom and volumes by 2% on average. Its competing phases and elements may have used any of our builds. Put on one zero, their energies agreed within 0.13 meV per atom in nine of ten, but about one magnetic run in fifty ended in another state."}, "notes": ["A learned potential took the relaxation's first steps, and DFT finished it. No distortion of lower symmetry was looked for, except any that an order of spins or orbitals brings, so the crystal may be unstable against one.", "The hull is built from a list of measured and predicted phases of these elements, in the same method. Most of those were relaxed by a learned potential and then loosely by DFT, which in a few left the potential's cell as it was.", "In our tests the cohesive energies of 22 transition metals missed by 0.4 eV per atom on average, and a compound carries its elements' errors in proportion.", "The states at the Fermi level are averaged over about 0.1 eV.", "A label such as Mn1 counts that element's sites, in the structure's order.", "The formation energy is relative to antiferromagnetic δ-Mn (lower in r²SCAN than its usual form) and hcp Ru.", "Our list of phases has no other structure of this formula, so none was compared.", "r²SCAN can give a metal moments that are too large, or that the real one lacks, and can choose the wrong order.", "r²SCAN's large moments on Mn made several metals' volumes over 5% too large in our tests."], "values": {"formation_energy_eV_per_atom": -0.06, "energy_above_hull_meV_per_atom": 7, "cohesive_energy_eV_per_atom": 3.63, "band_gap_eV": 0.0, "states_at_fermi_level_per_eV_per_atom": 0.52, "unenhanced_sommerfeld_coefficient_mJ_per_K2_per_mol_of_atoms": 1.22, "density_g_per_cm3": 7.18, "volume_Å3_per_atom": 13.89, "magnetic_order": "ferrimagnetic", "kind_of_order_is_decided_in_this_method": true, "net_moment_μB_per_formula_unit": 0.1, "dimensions_of_bonding": 3, "is_polar": false, "nearest_neighbours_Å": {"Mn–Mn": 2.64, "Mn–Ru": 2.64}, "neighbours": {"Mn1": "10 Mn at 2.64 to 2.74 Å and 2 Ru at 2.70 Å [cuboctahedron]", "Mn2": "1 Ru at 2.64 Å and 11 Mn at 2.68 to 2.74 Å [cuboctahedron]", "Ru": "12 Mn (4 at 2.64 and 8 at 2.70 Å) [cuboctahedron]"}, "shortest_distances_of_other_pairs_Å": {"Ru–Ru": 3.91}, "lowest_mixture_of_other_formulas": [{"formula": "Mn", "share_of_atoms": 0.556}, {"formula": "Mn3Ru", "space_group": "P4/mmm", "share_of_atoms": 0.444, "formation_energy_eV_per_atom": -0.151, "structure_is_from": "our own calculations"}], "energy_above_that_mixture_meV_per_atom": 7}, "structure": {"cell": {"a": 8.001, "c": 3.906}, "sites": [["Mn", "8h", 0.3348, 0.3348, 0], ["Mn", "8i", 0.33, 0, 0], ["Ru", "2a", 0, 0, 0]], "relaxed_in": "r²SCAN", "before_relaxation": {"source": "a calculated one from the Alexandria database", "space_group": "I4/mmm", "cell": {"a": 7.765, "c": 3.685}, "sites": [["Mn", "8h", 0.332, 0.332, 0], ["Mn", "8i", 0.3281, 0, 0], ["Ru", "2a", 0, 0, 0]]}}, "notes_on_the_results": {"notes": ["Its opposed Mn moments are equal, as in an antiferromagnet, and it counts as ferrimagnetic only because no symmetry relates their sites."]}, "run_times": {"relaxation_and_ground_state": ["The learned potential PET-OMat, first guess at the structure, which DFT may not use (9 atoms): 7 s on 4 vCPUs (AMD EPYC).", "r²SCAN single point (9 atoms, 81 k-points, spin-polarised): 25 s on 4 vCPUs (AMD EPYC).", "r²SCAN relaxation, 16 runs (spin-polarised): from 11 s (9 atoms, 320 k-points, 5 steps) to 60 s (9 atoms, 320 k-points, 9 steps) on 16 vCPUs (AMD EPYC), summing to 7.2 min.", "r²SCAN single point, 26 runs (spin-polarised): from 8 s (9 atoms, 320 k-points, light settings) to 31 s (9 atoms, 648 k-points) on 4 vCPUs, summing to 9.3 min.", "r²SCAN single point, 28 runs (spin-polarised): from 8 s (18 atoms, 160 k-points, light settings) to 23 s (9 atoms, 648 k-points) on 16 vCPUs (AMD EPYC), summing to 6.5 min.", "r²SCAN single point with band energies (9 atoms, 648 k-points, bands at 159 k-points, spin-polarised): 17 s on 16 vCPUs (AMD EPYC).", "Together these used 4.4 vCPU-hours."]}}